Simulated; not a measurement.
{"formula": "Cs3SmF6", "space_group": "C2/m", "property": "relaxed structure and formation energy", "method": {"name": "r²SCAN", "program": "our DFT code", "known_error": "On compounds of trivalent lanthanides with 4f in the core in our tests, it missed measured volumes by 1.5% and five formation enthalpies by 0.1 eV per atom on average. Its competing phases and elements may have used any of our builds. Put on one zero, their energies agreed within 0.13 meV per atom in nine of ten, but about one magnetic run in fifty ended in another state."}, "notes": ["A learned potential took the relaxation's first steps, and DFT finished it. No distortion of lower symmetry was looked for, except any that an order of spins or orbitals brings, so the crystal may be unstable against one.", "The hull is built from a list of measured and predicted phases of these elements, in the same method. Most of those were relaxed by a learned potential and then loosely by DFT, which in a few left the potential's cell as it was.", "A label such as Cs1 counts that element's sites, in the structure's order.", "The formation energy is relative to bcc Cs, rhombohedral Sm and F₂ molecules.", "Sm is calculated as trivalent, with its 4f electrons held in the core, so their moment and levels are left out. Its PAW file is pslibrary's, regenerated with an added f projector that was set by agreement with VASP.", "Holding 4f in the core leaves false steps in formation energy from one lanthanide to the next. The energy above the hull mostly cancels these steps. A frozen 4f shell overstates the lanthanides' contraction. In our r²SCAN tests against measured cells, insulators' volumes were typically 2% too large with Pr or Nd and 1 to 2% too small with Dy to Tm, against 0.5% too large with Y, La or Lu. Sm's empty 4f level may really lie below the conduction band, and narrow the gap.", "The gap in r²SCAN is usually too narrow, unless a real 4f level lies inside it."], "values": {"formation_energy_eV_per_atom": -3.523, "energy_above_hull_meV_per_atom": 17, "band_gap_eV": 6.82, "gap_is_direct": false, "least_direct_gap_eV": 6.83, "density_g_per_cm3": 4.48, "volume_Å3_per_atom": 24.56, "magnetic_order_without_4f_moments": "none", "dimensions_of_bonding": 3, "is_polar": false, "nearest_neighbours_Å": {"Sm–F": 2.24, "Cs–F": 2.91}, "neighbours": {"Cs1": "6 F (4 at 2.91 and 2 at 2.96 Å) [CsF₆ octahedron, angles 81 to 99°]", "Cs2": "7 F (5 at 2.97 to 3.08 and 2 at 3.59 Å) [2 more F at 3.89 Å]", "Sm": "6 F (4 at 2.24 and 2 at 2.25 Å) [SmF₆ octahedron]", "F1": "1 Sm at 2.25 Å and 4 Cs (1 at 2.96, 1 at 2.97 and 2 at 3.59 Å)", "F2": "1 Sm at 2.24 Å and 3 Cs (1 at 2.91, 1 at 3.00 and 1 at 3.08 Å)"}, "lowest_mixture_of_other_formulas": [{"formula": "Cs2SmF5", "space_group": "Pnma", "share_of_atoms": 0.8, "formation_energy_eV_per_atom": -3.711, "structure_is_from": "Alexandria"}, {"formula": "CsF", "space_group": "Fm-3m", "share_of_atoms": 0.2, "formation_energy_eV_per_atom": -2.856, "structure_is_from": "the Materials Project"}], "energy_above_that_mixture_meV_per_atom": 17}, "structure": {"cell": {"a": 11.932, "b": 6.926, "c": 7.148, "beta": 123.76}, "sites": [["Cs", "2a", 0, 0, 0], ["Cs", "4i", 0.2447, 0, 0.73], ["Sm", "2d", 0, 0.5, 0.5], ["F", "4i", 0.2916, 0, 0.1836], ["F", "8j", 0.0653, 0.2735, 0.3551]], "relaxed_in": "r²SCAN", "before_relaxation": {"source": "a calculated one from the Open Quantum Materials Database", "space_group": "C2/m", "cell": {"a": 11.613, "b": 6.731, "c": 7.021, "beta": 124.19}, "sites": [["Cs", "2a", 0, 0, 0], ["Cs", "4i", 0.2464, 0, 0.7348], ["Sm", "2d", 0, 0.5, 0.5], ["F", "4i", 0.2859, 0, 0.1759], ["F", "8j", 0.0657, 0.2694, 0.3507]]}}, "notes_on_the_results": {"notes": ["Another structure of this formula, one from OQMD in space group P2_1/c, lies 4 meV per atom below the crystal, which counts as a tie, and has nearly the same volume.", "No moments survive from a start with parallel spins.", "The band gap is indirect, from the zone-boundary point k = (0.5, 0.5, −0.5) to Γ. The least direct gap lies at Γ. Here k is in the reciprocal axes of the conventional cell."]}, "run_times": {"relaxation_and_ground_state": ["The learned potential PET-OMat, first guess at the structure, which DFT may not use (10 atoms): 9 s on 4 vCPUs (AMD EPYC).", "Our DFT code, r²SCAN single point, 2 runs (10 atoms): 20 s (48 k-points, spin-polarised) and 27 s (180 k-points) on 4 vCPUs (Intel Xeon).", "Our DFT code, r²SCAN relaxation (10 atoms, 48 k-points, 5 steps): 18 s on 4 vCPUs (Intel Xeon).", "Our DFT code, r²SCAN single point with band energies, 2 runs (10 atoms, 48 k-points): 12 s (bands at 43 k-points) and 13 s (bands at 68 k-points) on 4 vCPUs (Intel Xeon).", "Together these used 6.6 vCPU-minutes."]}}